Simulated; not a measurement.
{"film": "amorphous Ga–Zn oxide (Ga:Zn = 1:5)", "defect": "one added H", "method": "Plane-wave PAW DFT in VASP 6.6.1, with the potentials In_d, Ga_d_GW, Zn, O and H, at 450 eV, in a periodic amorphous cell of about 72 metal atoms, made self-consistent at the one k-point (¼, ¼, ¼). Each run begins with a rough one in PBEsol, which in a charged cell gives a BRMIX warning, as it starts from neutral atoms. Every run is a single point at a structure that r²SCAN relaxed in our DFT code, in a cell that a learned potential had quenched. A defect's structure is a minimum from a search about one site. It needn't be the lowest there, nor its charge the stable one. The cell has one defect for about 100 O, and a uniform background cancels any charge. Its O are matched to the perfect film's by the least movement, which also names any vacant site, and a distance from the defect is from the nearest of that site and its H. r²SCAN and LAK are meta-GGAs, and HSE06 is a screened hybrid. A quadrupole coupling, as NMR sees it, is C_Q = eQV_zz/h, where V_zz is the largest principal value in size of the electric field gradient at the nucleus, with the atoms at rest and no spin. η is that tensor's asymmetry, from 0 to 1, and near 1 the sign of C_Q means little. Q is 2.85783 for ²H, −25.58 for ¹⁷O, 772 for ¹¹⁵In, 107 for ⁷¹Ga and 122 for ⁶⁷Zn, in mb (Pyykkö, Mol. Phys. 116, 1328, 2018), the last good to 8%. The cores are frozen, so their polarisation is left out. The atoms described are any H, any hydroxyl's O, the nearest metal to any H on metal and, where electrons are trapped, the nearby metal or pair of metals whose spheres gain most s electrons in r²SCAN. Beside an H, those must also match the metals that hold the electrons in our DFT code. If that leaves no O or no metal, the most changed one is added, which is that within 4 Å whose 1s level the defect moves most, up or down. In, Ga and Zn count as bonded to O within 2.65, 2.35 and 2.5 Å, and to H within 2.45, 2.2 and 2.25, and H to O within 1.3.", "film's_making": "The film is modelled by 7 cubic, periodic and stoichiometric cells of 150 atoms, with no surface and no hydrogen of their own. A learned potential cooled each from a melt, at 30 K/ps from 1,900 to 700 K, at no pressure. Most compositions were cooled more slowly, but those like this one then tend to crystallise. 1 more of this film's cells was dropped for beginning to crystallise. r²SCAN relaxed the cells to zero pressure, though a cube keeps a shear stress of about 1 GPa, and aged them: it put a vacancy (neutral, and +2) or a proton at each O, or a hydride beside each metal atom, relaxed, undid that and relaxed again, and kept any form that was over 0.04 eV lower with no O–O or metal–metal bond. A wider search can still find lower ones. A sputtered or ALD film isn't made so, and its structure may differ.", "known_errors": "Against PySCF's r²SCAN with all electrons in 11 small molecules, the gradients at In, Ga and Zn were on average 10 to 12% too small with the usual potentials, and 2 to 4% with semicore ones, which free the next s and p shells. With either they were about 4% too small at O, and 3% too large at H. In four cells of amorphous InGaZnO₄, semicore potentials raised In's by 10%, Ga's by 9% and Zn's by 4%. No value here is corrected for that. In five defects' cells with the usual potentials, a cutoff of 600 eV or four k-points moved an element's in r²SCAN by under 1% on average. No larger cell was tried, and no second code has repeated a film.", "lab_check": "Against seven measured couplings of Zn, Ga and O in crystalline oxides and hydroxides, r²SCAN's median miss was 20%, which misses our bar of 15%, LAK's 20% and HSE06's 18%. r²SCAN's were 20 to 26% too small at three Ga, 43% at the one Zn, and up to 17% too large at three O. With semicore potentials, which we tried afterwards, its median miss was 18%. We found none at In or H, or in a film.", "series": "Quadrupole couplings: added H atoms in amorphous Ga–Zn oxide (Ga:Zn = 1:5)", "cell": {"name": "cell 7, site 113", "atoms_with_no_defect": "Ga12 Zn60 O78", "side_Å": 12.29, "film's_density_g/cm³": 5.27}, "charge": "−1", "hydrogen_is": "a hydroxyl", "atoms_within_4_Å_of_the_defect_or_described_below,_by_their_numbers_in_this_cell,_xyz_in_Å": "H 150: 0.00 0.00 0.00; O 81: -0.65 -0.50 -0.51; Zn 21: 0.46 -2.09 -1.14; Zn 27: 0.91 2.15 -1.04; O 132: -0.73 2.58 -0.20; Zn 42: -0.83 0.04 -2.56; Zn 52: 0.24 0.35 2.67; Zn 40: -2.35 1.30 -0.53; Ga 7: -1.84 -0.68 1.96; O 105: 2.26 -1.29 -1.18; O 107: 2.15 0.19 2.07; O 113: 2.60 1.55 -0.34; O 117: 0.73 1.21 -2.75; Zn 54: 3.22 -0.33 0.26; O 116: -3.22 0.15 0.91; O 85: 0.07 -1.57 -3.05; Zn 59: -1.07 2.86 1.70; O 146: -2.04 -2.54 1.38; Zn 24: 2.37 2.10 1.57; Zn 39: 2.06 -0.26 -2.90; O 109: -2.60 0.56 -2.44; O 87: 0.57 2.44 2.62; O 122: -0.02 -3.76 -0.30; O 129: 0.88 -2.86 2.46; Ga 10: -0.48 -3.56 1.50", "about_this_form": ["The perfect film here is a lower form of the cell, to which the search for this defect led.", "Its H is bonded as at charge +1, and metals nearby trap the two further electrons. Except in Ga-rich films with no In, such forms nearly always lie over their site's form at +1 in HSE06, even with the Fermi level at the conduction edge.", "The film doesn't go back once this defect is undone, so its changes include a lasting rearrangement."], "nuclei": [{"nucleus": "²H of atom 150", "is": "a hydroxyl's H", "neighbours_(and_how_many_O_each_metal_has)": "nearest O at 0.965 and 2.69 Å; its O has Zn at 2.05 Å (4 O), Zn at 2.13 Å (4 O), Zn at 2.47 Å (5 O)", "C_Q_MHz": {"r²SCAN": 0.308, "LAK": 0.309, "HSE06": 0.31}, "η": {"r²SCAN": 0.02, "LAK": 0.02, "HSE06": 0.02}}, {"nucleus": "¹⁷O of atom 81", "is": "a hydroxyl's O", "neighbours_(and_how_many_O_each_metal_has)": "Zn at 2.05 Å (4 O), Zn at 2.13 Å (4 O), Zn at 2.47 Å (5 O); H at 0.965 Å", "from_the_defect_Å": 0.97, "in_the_perfect_film": "Ga at 1.80 Å (4 O), Zn at 1.86 Å (4 O), Zn at 1.96 Å (4 O)", "moved_from_there_Å": 2.4, "in_the_perfect_film_in_r²SCAN": {"C_Q_MHz": 4.26, "η": 0.33}, "C_Q_MHz": {"r²SCAN": -6.94, "LAK": -7.33, "HSE06": -6.98}, "η": {"r²SCAN": 0.45, "LAK": 0.42, "HSE06": 0.45}}, {"nucleus": "⁷¹Ga of atom 7", "is": "a metal with a share of the trapped electrons", "neighbours": "O at 1.93, 1.96 and 2.03 Å; nearest metal Zn at 2.43 Å", "from_the_defect_Å": 2.77, "in_the_perfect_film": "O at 1.80, 1.86, 1.86 and 1.91 Å; nearest metal Zn at 2.96 Å", "moved_from_there_Å": 0.53, "s_electrons_gained_in_r²SCAN": 0.13, "in_the_perfect_film_in_r²SCAN": {"C_Q_MHz": 14.9, "η": 0.52}, "C_Q_MHz": {"r²SCAN": -28.6, "LAK": -30.0, "HSE06": -29.8}, "η": {"r²SCAN": 0.66, "LAK": 0.64, "HSE06": 0.66}}, {"nucleus": "⁶⁷Zn of atom 52", "is": "a metal with a share of the trapped electrons", "neighbours": "O at 1.99, 2.00 and 2.12 Å; nearest metal Ga at 2.43 Å", "from_the_defect_Å": 2.71, "in_the_perfect_film": "O at 1.86, 1.96, 2.01 and 2.03 Å; nearest metal Ga at 2.77 Å", "moved_from_there_Å": 1.08, "s_electrons_gained_in_r²SCAN": 0.07, "in_the_perfect_film_in_r²SCAN": {"C_Q_MHz": -19.0, "η": 0.29}, "C_Q_MHz": {"r²SCAN": -21.2, "LAK": -22.2, "HSE06": -22.6}, "η": {"r²SCAN": 0.83, "LAK": 0.81, "HSE06": 0.78}}], "other_atoms_within_4_Å": {"columns": "the atom (and its neighbours), its distance from the defect in Å, C_Q in MHz in the perfect film in r²SCAN, the same here in r²SCAN, LAK and HSE06, and η here in r²SCAN", "rows": ["Zn 21 (4 O) 2.43 38.9 -18.7 -19.0 -19.6 0.74", "Zn 27 (4 O) 2.56 -23.4 21.9 22.4 22.6 0.79", "O 132 (Zn4) 2.69 3.10 3.37 3.20 3.50 0.56", "Zn 42 (4 O) 2.69 26.7 29.9 30.4 30.8 0.95", "Zn 40 (5 O, was 4 O) 2.73 -5.1 -11.2 -11.2 -11.5 0.25", "O 105 (Zn4) 2.85 -2.77 -1.81 -1.75 -1.85 0.52", "O 107 (GaZn3) 2.99 -4.01 -3.49 -3.30 -3.63 0.49", "O 113 (Zn4, was Zn5) 3.05 2.95 2.73 2.58 2.83 0.82", "O 117 (Zn4) 3.09 -3.61 -2.41 -2.34 -2.43 0.14", "Zn 54 (5 O) 3.24 -12.9 -21.4 -21.9 -22.5 0.81", "O 116 (GaZn3) 3.35 2.39 -1.88 -1.80 -1.95 0.91", "O 85 (GaZn3, was GaZn2) 3.43 4.45 -3.39 -3.16 -3.53 0.37", "Zn 59 (4 O) 3.49 -12.0 37.3 38.1 38.0 0.35", "O 146 (Ga2Zn2, was Ga2Zn) 3.54 4.68 3.44 3.23 3.56 0.38", "Zn 24 (4 O) 3.54 29.5 31.4 32.1 31.9 0.51", "Zn 39 (5 O, was 4 O) 3.57 40.8 23.2 23.9 23.5 0.36", "O 109 (Zn4) 3.61 1.83 1.95 1.80 2.00 0.80", "O 87 (Zn4, was Zn3) 3.62 4.06 1.63 1.47 1.74 0.61", "O 122 (GaZn2, was GaZn3) 3.77 3.50 4.31 4.16 4.44 0.43", "O 129 (Ga2Zn, was GaZn2) 3.87 5.25 4.89 4.57 5.07 0.42", "Ga 10 (4 O) 3.90 -8.1 -11.4 -11.3 -11.9 0.52"]}, "run_times": ["r²SCAN ground state, with core levels and field gradients, in VASP, 2 runs (150 to 151 atoms): 433 to 504 s each on 16 vCPUs (AMD EPYC).", "LAK ground state, with core levels and field gradients, in VASP (151 atoms): 475 s on 16 vCPUs (Intel Xeon).", "HSE06 ground state, with core levels and field gradients, in VASP (151 atoms): 1,806 s on 16 vCPUs (AMD EPYC)."]}